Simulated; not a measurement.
{"formula": "Mg4Pd15Zn", "space_group": "P4/mmm", "property": "electric field gradients and quadrupole couplings", "method": {"name": "r²SCAN", "program": "our DFT code", "known_error": "In our tests on 74 crystals, 83 quadrupole couplings of various elements lay typically 10% from the measured ones, and within 25% four times in five, though small ones can be far off."}, "notes": ["The gradients are for atoms at rest. Vzz is the tensor's principal value of largest size. A coupling is the size of eQVzz/h, for the isotope's tabulated quadrupole moment Q (Stone, IAEA, INDC(NDS)-0833, 2021). A site's number counts its element's sites in the structure's order."], "caution": "Some of these results are doubtful; see the notes after them.", "values": {"sites": {"Mg1": {"Vzz_1e21_V_per_m2": 0.01}, "Mg2": {"Vzz_1e21_V_per_m2": 0.02}, "Pd1": {"Vzz_1e21_V_per_m2": -1.26, "asymmetry": 0.0, "isotope": "105Pd", "quadrupole_coupling_size_MHz": 20.1, "highest_NQR_line_MHz": 6.02}, "Pd2": {"Vzz_1e21_V_per_m2": -4.02, "asymmetry": 0.13, "isotope": "105Pd", "quadrupole_coupling_size_MHz": 64.2, "highest_NQR_line_MHz": 19.2}, "Pd3": {"Vzz_1e21_V_per_m2": -4.33, "asymmetry": 0.0, "isotope": "105Pd", "quadrupole_coupling_size_MHz": 69.1, "highest_NQR_line_MHz": 20.7}, "Pd4": {"Vzz_1e21_V_per_m2": -4.4, "asymmetry": 0.0, "isotope": "105Pd", "quadrupole_coupling_size_MHz": 70.2, "highest_NQR_line_MHz": 21.1}, "Pd5": {"Vzz_1e21_V_per_m2": -2.84, "asymmetry": 0.27, "isotope": "105Pd", "quadrupole_coupling_size_MHz": 45.4, "highest_NQR_line_MHz": 13.4}, "Pd6": {"Vzz_1e21_V_per_m2": -4.25, "asymmetry": 0.07, "isotope": "105Pd", "quadrupole_coupling_size_MHz": 67.8, "highest_NQR_line_MHz": 20.3}, "Zn": {"Vzz_1e21_V_per_m2": -0.22, "asymmetry": 0.0, "Vzz_axis": "along c", "isotope": "67Zn", "quadrupole_coupling_size_MHz": 0.662, "highest_NQR_line_MHz": 0.199}}}, "structure": {"cell": {"a": 3.922, "c": 19.587}, "sites": [["Mg", "2g", 0, 0, 0.1971], ["Mg", "2g", 0, 0, 0.3992], ["Pd", "1c", 0.5, 0.5, 0], ["Pd", "2e", 0, 0.5, 0.5], ["Pd", "2h", 0.5, 0.5, 0.198], ["Pd", "2h", 0.5, 0.5, 0.3991], ["Pd", "4i", 0, 0.5, 0.0966], ["Pd", "4i", 0, 0.5, 0.2984], ["Zn", "1a", 0, 0, 0]], "relaxed_in": "r²SCAN", "starting_structure": "a calculated one from the Alexandria database"}, "ground_state": {"method": "r²SCAN", "program": "our DFT code", "energy_above_hull_meV_per_atom": 19, "magnetic_order": "none"}, "notes_on_the_results": {"notes": ["The gradient at Pd1, Pd2, Pd3, Pd4, Pd5 and Pd6 is what is left of large parts that cancel. In our repeats of gradients over 0.3 × 10²¹ V/m² that passed our other checks, our DFT code's and VASP's sizes differed by over a quarter at 3 of 36 sites of Pd and 12 of 55 of Pt.", "At Mg1, Mg2, Pd1, Pd2, Pd3, Pd4, Pd5 and Pd6, a coarser mesh of k-points may change the gradient by up to a quarter, or by 0.04 × 10²¹ V/m² where it is small.", "At Mg1 the asymmetry comes out as 0.00, and 25Mg's coupling and highest NQR line as 0.029 and 0.009 MHz. Only Vzz is given as a value, and it shows only that the gradient is near zero, since in a metal so small a one may be mostly the k-mesh's noise.", "At Mg2 the asymmetry comes out as 0.00, and 25Mg's coupling and highest NQR line as 0.102 and 0.031 MHz. Only Vzz is given as a value, and it shows only that the gradient is near zero, since in a metal so small a one may be mostly the k-mesh's noise."]}, "run_times": {"this_property": ["Our DFT code, r²SCAN single point with electric field gradients, 2 runs (20 atoms): 29 s (324 k-points) and 49 s (676 k-points) on 16 vCPUs (Intel Xeon)."]}}